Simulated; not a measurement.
{"formula": "Na3Mn2PuSe6", "space_group": "C2/m", "property": "band gap", "method": {"name": "HSE06, without phonons or spin–orbit coupling", "program": "dft"}, "notes": ["HSE06 exaggerates a metal's splitting of the spins, and can make a half-metal of one that really has no such gap, or no moments.", "The calculation keeps the crystal's symmetry, so it could miss a gap that needs orbitals or charges to order, or atoms to pair.", "The remaining notes are on the crystal's structure and ground state.", "A partly filled 5f shell has several states in r²SCAN, and a calculation can end in one that is up to 0.1 eV per atom above the lowest, with another gap and another ranking of the magnetic orders.", "r²SCAN puts the filled 5f levels of plutonium too high and the empty ones too low, which can close a gap, and then makes its magnetic order unreliable.", "Without a U, r²SCAN can turn an insulating sulfide or selenide with moments into a metal, as r²SCAN did GaV₄S₈ in our tests, though most such metals had no gap in HSE06 either.", "r²SCAN can give a metal moments that are too large, or that the real one lacks, and can choose the wrong order."], "caution": "Some of these results are doubtful; see the notes after them.", "structure": {"cell": {"a": 6.734, "b": 11.974, "c": 7.287, "beta": 107.98}, "sites": [["Na", "2a", 0, 0, 0], ["Na", "4g", 0, 0.3364, 0], ["Mn", "4h", 0, 0.1654, 0.5], ["Pu", "2d", 0, 0.5, 0.5], ["Se", "4i", 0.2271, 0, 0.7224], ["Se", "8j", 0.2526, 0.3251, 0.716]], "relaxed_in": "r²SCAN", "starting_structure": "a calculated one from the Alexandria database"}, "values": {"band_gap_eV": 0.0, "gap_of_one_spin_eV": 3.19}, "ground_state": {"method": "r²SCAN", "program": "dft", "energy_above_hull_meV_per_atom": 13, "band_gap_eV": 0.0, "band_gap_with_spin_orbit_eV": 0.0, "magnetic_order": "ferromagnetic"}, "notes_on_the_results": {"notes": ["The valence and conduction bands overlap, by at least 0.22 eV.", "It is a half-metal in HSE06: the minority spin has a gap of 3.19 eV, with the Fermi level about 0.8 eV above the gap's lower edge.", "In r²SCAN it is a half-metal too.", "The remaining notes are on the crystal's structure and ground state.", "The ground state's moments on plutonium are the spins alone, without the orbital moments that spin–orbit coupling brings. The real moments on plutonium, and their order, may be quite different, or they may vanish."], "on_the_method": {"known_error": "In our tests HSE06 and r²SCAN disagreed on which magnets are half-metals, as on Co₂MnSi and Co₂FeSi, and we have no test of one spin's gap against measurement."}}, "run_times": {"this_property": ["HSE06 single point with band energies (12 atoms, 4×4×4 k-mesh, bands at 7 k-points, spin-polarised): 19 min on 16 vCPUs (Intel Xeon).", "HSE06 single point with band energies, 3 runs (12 atoms, 4×4×4 k-mesh, bands at 7 k-points, spin-polarised): 9.2 to 11 min each on 32 vCPUs (Intel Xeon), summing to 29 min.", "PBEsol+U single point, 4 runs (12 atoms, 12 k-points, spin-polarised): 29 s to 1.8 min each on 4 vCPUs (Intel Xeon), summing to 4.3 min.", "PBEsol+U search for the lowest filling of the orbitals (12 atoms, 12 k-points, spin-polarised, light settings): 3.2 min on 4 vCPUs (Intel Xeon).", "Together these used 21 vCPU-hours."]}}